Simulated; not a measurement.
{"formula": "TiZn", "space_group": "P4/mmm", "property": "relaxed structure and formation energy", "method": {"name": "r²SCAN", "program": "dft", "known_error": "On alloys and other crystals with few anions or none in our tests, it missed measured formation enthalpies by 0.05 eV per atom and volumes by 1.5% on average. Its competing phases and elements may have used any of our builds. Put on one zero, their energies agreed within 0.13 meV per atom in nine of ten, but about one magnetic run in fifty ended in another state."}, "notes": ["The hull is built from a list of measured and predicted phases of these elements, in the same method. Most of those were relaxed by a learned potential and then loosely by DFT, which in a few left the potential's cell as it was.", "In our tests the cohesive energies of 22 transition metals missed by 0.4 eV per atom on average, and a compound carries its elements' errors in proportion.", "The states at the Fermi level are averaged over about 0.1 eV.", "The formation energy is relative to ω-Ti (lower in r²SCAN than its usual form) and hcp Zn.", "r²SCAN can give a metal moments that are too large, or that the real one lacks, and can choose the wrong order."], "values": {"formation_energy_eV_per_atom": -0.263, "energy_above_hull_meV_per_atom": 0, "cohesive_energy_eV_per_atom": 3.34, "band_gap_eV": 0.0, "states_at_fermi_level_per_eV_per_atom": 0.5, "unenhanced_sommerfeld_coefficient_mJ_per_K2_per_mol_of_atoms": 1.19, "density_g_per_cm3": 6.12, "volume_Å3_per_atom": 15.36, "magnetic_order": "antiferromagnetic", "kind_of_order_is_decided_in_this_method": true, "net_moment_μB_per_formula_unit": 0.0, "dimensions_of_bonding": 3, "is_polar": false, "nearest_neighbours_Å": {"Ti–Zn": 2.78}, "neighbours": {"Ti": "8 Zn at 2.78 Å and 4 Ti at 2.82 Å [cuboctahedron]", "Zn": "8 Ti at 2.78 Å and 4 Zn at 2.82 Å [cuboctahedron]"}, "lowest_mixture_of_other_formulas": [{"formula": "Ti6Zn7", "space_group": "R-3m", "share_of_atoms": 0.722, "formation_energy_eV_per_atom": -0.252, "structure_is_from": "OQMD"}, {"formula": "Ti3Zn2", "space_group": "I4/mmm", "share_of_atoms": 0.278, "formation_energy_eV_per_atom": -0.211, "structure_is_from": "OQMD"}], "energy_above_that_mixture_meV_per_atom": -22}, "structure": {"cell": {"a": 2.822, "c": 3.858}, "sites": [["Ti", "1a", 0, 0, 0], ["Zn", "1d", 0.5, 0.5, 0.5]], "relaxed_in": "r²SCAN", "before_relaxation": {"source": "a calculated one from the Open Quantum Materials Database", "space_group": "Cmmm", "cell": {"a": 3.59, "b": 4.011, "c": 4.167}, "sites": [["Ti", "2a", 0, 0, 0], ["Zn", "2c", 0.5, 0, 0.5]]}}, "notes_on_the_results": {"notes": ["DFT reaches this structure both by itself and after a learned potential has taken the relaxation's first steps. No distortion of lower symmetry was looked for, except any that an order of spins or orbitals brings, so the crystal may be unstable against one.", "The crystal's relaxation began in space group Cmmm with 2 atoms in the primitive cell, and ended within 0.03 Å of the higher symmetry of space group P4/mmm.", "Another structure of this formula, one from the Materials Project in space group Pm-3m, lies 34 meV per atom above the crystal.", "The relaxed crystal is itself among the listed phases, one built by analogy with a form of TiHg."]}, "run_times": {"relaxation_and_ground_state": ["The learned potential PET-MAD, first guess at the structure, which DFT may not use (2 atoms): 6 s on 4 vCPUs (AMD EPYC).", "r²SCAN single point, 20 runs: from 6 s (2 atoms, 300 k-points, spin-polarised) to 23 s (8 atoms, 432 k-points, spin-polarised, light settings) on 4 vCPUs (Intel Xeon), summing to 3.8 min.", "r²SCAN single point, 2 runs (8 atoms, 1,728 k-points, spin-polarised): 6 to 25 s each on 16 vCPUs.", "r²SCAN relaxation, 12 runs (spin-polarised): from 5 s (4 atoms, 600 k-points, 6 steps) to 43 s (8 atoms, 1,728 k-points, 5 steps) on 16 vCPUs, summing to 3.7 min.", "r²SCAN relaxation, 4 runs (2 atoms): from 11 s to 22 s (both of those: 2,916 k-points, 5 steps) on 4 vCPUs (Intel Xeon), summing to 65 s.", "r²SCAN single point with band energies (4 atoms, 3,456 k-points, bands at 328 k-points, spin-polarised): 10 s on 16 vCPUs (Intel Xeon).", "Together these used 91 vCPU-minutes."]}}